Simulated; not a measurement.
{"formula": "V2CS2", "space_group": "R-3m", "property": "optical response and colour of a metal", "method": {"name": "r²SCAN+rVV10", "program": "dft", "known_error": "In our tests on 21 metals, its reflectance near 633 nm missed the measured one by 4 percentage points in the median, but by 19 to 28 in copper, TiN and AuAl₂, and in an earlier test by 38 in VN."}, "notes": ["The spectrum is that of independent particles, without local fields or spin–orbit coupling. The free electrons' damping isn't calculated, but taken as 0.1 eV. The transitions between bands are smeared by 0.1 eV, and their lifetimes, which would smooth peaks and dips, are left out.", "A reflectance is a flat surface's at normal incidence, and the colour is that of its mirror reflection in daylight. They and ε are means over polarisations. The film is free-standing and has that mean ε, and the sunlight is AM1.5G. The sphere is far smaller than the wavelength, and a value for a range is a mean over photon energy. The dip is the lowest clear local minimum from 390 to 750 nm, and its place is only rough.", "Local fields would change ε most for light polarised perpendicular to its layers.", "The lowest plasmon is taken as the first energy at which ε₁ rises through zero with an ε₂ under 2, or under 5 if that zero is sharp. The strongest peak of energy loss can lie far higher. Over 8 eV ε₁ often grazes zero, so the plasmon can be many eV wide, and another zero could have counted. Its energy hasn't been tested against measurement."], "structure": {"cell": {"a": 3.053, "c": 25.429}, "sites": [["V", "6c", 0, 0, 0.376], ["C", "3a", 0, 0, 0], ["S", "6c", 0, 0, 0.2293]], "relaxed_in": "r²SCAN+rVV10", "starting_structure": "a calculated one from the Alexandria database"}, "values": {"unscreened_plasma_energy_of_free_electrons_eV": 3.22, "least_unscreened_plasma_energy_over_polarisations_eV": 1.29, "polarisation_of_plasmon_and_onset": "across c", "lowest_plasmon_eV": 8.28, "interband_onset_eV": null, "reflectance_percent": {"450 nm": 40, "550 nm": 48, "633 nm": 47, "650 nm": 46}, "permittivity_at_633_nm": {"ε1": 14, "ε2": 18}, "dip_in_reflectance": {"wavelength_nm": 460, "reflectance_percent": 40}, "interband_ε2": {"0.5 eV": 13, "0.75 eV": 23, "1 eV": 14, "1.25 eV": 6.8, "1.5 eV": 12, "2 eV": 18, "3 eV": 13, "5 eV": 8.9}, "colour_CIELAB": {"L*": 74, "a*": 0, "b*": 7, "C*": 7}, "sunlight_absorbed_by_an_opaque_piece_percent": 54, "daylight_through_a_10_nm_film_percent": 26, "width_of_hyperbolic_range_eV": 0.14, "absorption_of_a_small_sphere_in_water_um2_per_um3": {"400 to 700 nm": 11, "700 to 1350 nm": 5.7}, "mean_interband_ε2_from_800_to_2500_nm": 14}, "ground_state": {"method": "r²SCAN+rVV10", "program": "dft", "energy_above_hull_meV_per_atom": 187, "magnetic_order": "none"}, "notes_on_the_results": {"notes": ["The free electrons' plasma energy is 3.22 eV (3.8 across c and 1.3 along c). The plasmon is given for light polarised across c, where the crystal conducts best. That polarisation's ε₁ first rises through zero at 1.23 eV, but with an ε₂ of 8.1 that is too damped to count as a plasmon. The lowest zero that is sharp, or has little loss, is the plasmon at 8.28 eV.", "Up to 8 eV, the mean ε₂ of the transitions between bands has local peaks of 24 at 0.8 eV, 19 at 2.1 eV and 17 at 3.7 eV. For light polarised across c, the ε₂ of the transitions between bands is already over 1 at 0.3 eV, the lowest energy that is looked at, so no onset is given. A clear window, in which it stays under 1 just above the plasmon, is looked for only where the plasmon lies under 5 eV.", "Between 0.5 and 5 eV, a small sphere of it in water absorbs with its most prominent peak at 1.20 eV, where its cross-section for each volume is 9.9 μm² per μm³ and ε is −1.7 + 8.6i for the polarisation that absorbs most. By 5 eV that cross-section has risen further, to 55. The sphere's plasmon needs ε₁ near −3.5 and a small ε₂.", "From 0.36 eV to 0.50 eV the crystal is hyperbolic: ε₁ is negative for one polarisation and positive for another, and in both larger in size than ε₂. The loss matters least at 0.40 eV, where ε is −66 + 44i across c and 9.7 + 6.5i along c. Its lower end is set by the positive ε₁, and just beyond it ε is 7.3 + 8.1i along c. Its upper end is set by the negative ε₁, and just beyond it ε is −27 + 28i across c."]}, "run_times": {"this_property": ["r²SCAN+rVV10 single point with independent-particle optics (5 atoms, 1,024 k-points, 54 bands, k·p interpolation between the k-points): 37 s on 4 vCPUs (Intel Xeon)."]}}